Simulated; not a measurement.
{"formula": "AgHgSBr", "space_group": "Pmma", "property": "spin–orbit splittings at the band edges", "method": {"name": "r²SCAN with spin–orbit coupling", "program": "dft", "known_error": "In our tests on 11 semiconductors with no atom heavier than tellurium, r²SCAN's split-off energies were typically 5% under the measured ones (in Carrier and Wei, arXiv:cond-mat/0403409), while its gaps are usually too narrow, and its spin splittings have had only one test against measurement (Sakano et al., arXiv:1205.3005)."}, "notes": ["The bands, and so the gap, were made self-consistent with spin–orbit coupling, with no atom moved.", "The crystal has an inversion, which with time reversal keeps every level twofold, so no band's spins are split.", "Coordinates of k are in the reciprocal axes of the conventional cell.", "The remaining notes are on the crystal's structure and ground state.", "A real form can lie above another if it is made at high pressure or temperature. DFT can also misrank two forms, as r²SCAN puts rutile above anatase, and hcp Co above bcc.", "r²SCAN+rVV10 puts Cu's and Ag's filled d levels too high, so such a compound's gap is typically 0.6 to 1.1 eV too narrow, and can close."], "caution": "The crystal's structure or ground state is in some doubt; see the notes after the results.", "values": {"r²SCAN_gap_without_the_coupling_eV": 1.64, "r²SCAN_gap_with_the_coupling_eV": 1.64, "valence_top_at": "near k = (0.5, 0.18, 0)", "conduction_bottom_at": "Γ", "valence_spin_splitting_meV": 0, "valence_spin_splitting_coefficient_α_eV_Å": 0, "conduction_spin_splitting_meV": 0, "conduction_spin_splitting_coefficient_α_eV_Å": 0}, "structure": {"cell": {"a": 9.209, "b": 4.711, "c": 9.61}, "sites": [["Ag", "4i", 0.0864, 0, 0.2898], ["Hg", "2b", 0, 0.5, 0], ["Hg", "2f", 0.25, 0.5, 0.7277], ["S", "4j", -0.008, 0.5, 0.7521], ["Br", "2e", 0.25, 0, 0.0109], ["Br", "2e", 0.25, 0, 0.5259]], "relaxed_in": "r²SCAN+rVV10", "starting_structure": "a measured one from the Crystallography Open Database"}, "ground_state": {"method": "r²SCAN+rVV10", "program": "dft", "energy_above_hull_meV_per_atom": 10, "magnetic_order": "none"}, "notes_on_the_results": {"notes": ["Without the coupling, neither edge is a threefold level that lies clear of the other bands, so no split-off energy is given.", "The remaining notes are on the crystal's structure and ground state.", "The crystal lies 10 meV per atom above another structure of this formula, one from our own calculations in space group Pbam."]}, "run_times": {"this_property": ["r²SCAN single point, 2 runs (16 atoms): 17 s (24 k-points) and 29 s (90 k-points) on 4 vCPUs (AMD EPYC).", "r²SCAN single point with band energies, 2 runs (16 atoms, 24 k-points): 10 s (bands at 37 k-points) and 13 s (bands at 55 k-points) on 16 vCPUs (AMD EPYC).", "r²SCAN single point with band energies, 3 runs (16 atoms, 24 k-points): from 15 s (bands at 10 k-points) to 24 s (bands at 17 k-points) on 4 vCPUs (AMD EPYC), summing to 61 s.", "r²SCAN+SOC single point with band energies (16 atoms, 24 k-points, with a search for the band edges over many further k-points): 22 s on 16 vCPUs (AMD EPYC).", "Together these used 19 vCPU-minutes."]}}